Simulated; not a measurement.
{"series": "Core levels after adsorption of compounds of Hf on Ru(0001), with a quarter layer of O in hcp hollows (2×2)", "what_changes": "the ligands", "about": "These values are gathered from the members' own records, and the series may have further members that aren't given here. A pair of members is compared in the methods that have both. The methods disagree on it if two put it in opposite orders, each by more than any stated margin, and it's otherwise too close to tell if one is within that margin. Signs are counted likewise. A percentage is null where the mean size is within the margin. Agreement between methods doesn't show that they're right.", "quantities": [{"quantity": "Hf 4f7/2 binding energy from the Fermi level, in eV", "methods_and_checks": ["Plane-wave PAW DFT in VASP 6.6.1, as the difference of total energies with and without a core hole, corrected on a surface for the hole's periodic images. Each functional takes the same structure, which r²SCAN+rVV10 in our DFT code relaxed, mostly from a learned potential's proposal. Each element's binding energies are tied to one measured line, so the functionals' agreement on their size shows little, and it's their changes between members that test them. The runs have a frozen core, and on our test molecules r²SCAN's 2p shifts of Al, Si, P and S were on average 6 to 7% larger than all-electron PySCF's, by up to 0.6 eV, and some metals' were off by as large a share or more. A small shift whose initial- and final-state parts nearly cancel can be off by a larger one. A member with unlike atoms of an element gives the sort that its note names. Unless the quantity names an element, that atom can be of another element from one member to the next, as the one that binds comes first. Outside metals each face has its own zero, its vacuum level, so a change of binding energy between faces includes that of their potentials, and spectra wouldn't show it as it stands. Members can differ in their site and coverage, and their own records have the known errors."], "members": [{"member": "HfF4", "note": "4f7/2 of Hf in HfF4, bonded to 4 F, and to O of the surface; its sort is unchecked against measurements", "r²SCAN": 16.51, "RPBE": 16.32, "PBEsol": 16.17}, {"member": "HfCl4", "note": "4f7/2 of Hf in HfCl4, bonded to 4 Cl, and to O of the surface; its sort is unchecked against measurements", "r²SCAN": 16.25, "RPBE": 16.04, "PBEsol": 15.92}, {"member": "HfBr4", "note": "4f7/2 of Hf in HfBr4, bonded to 4 Br, and to O and 2 Ru of the surface; its own record has a doubt; its sort is unchecked against measurements", "r²SCAN": 15.81, "RPBE": 15.61, "PBEsol": 15.52}, {"member": "HfI4", "note": "4f7/2 of Hf in HfI4, bonded to 4 I, and to O and 2 Ru of the surface; its own record has a doubt; its sort is unchecked against measurements", "r²SCAN": 15.59, "RPBE": 15.42, "PBEsol": 15.35}, {"member": "Hf(OMe)4", "note": "4f7/2 of Hf in Hf(OMe)4, bonded to 4 O, and to O and Ru of the surface; its sort is unchecked against measurements", "r²SCAN": 15.5, "RPBE": 15.38, "PBEsol": 15.22}, {"member": "HfCp2Cl2", "note": "4f7/2 of Hf in HfCp2Cl2, bonded to 10 C and 2 Cl, and to O of the surface; its sort is unchecked against measurements", "r²SCAN": 16.52, "RPBE": 16.33, "PBEsol": 16.19}, {"member": "HfCp2Me2", "note": "4f7/2 of Hf in HfCp2Me2, bonded to H and 12 C; its sort is unchecked against measurements", "r²SCAN": 15.96, "RPBE": 15.81, "PBEsol": 15.66}, {"member": "Hf(MeCp)2Me(OMe)", "note": "4f7/2 of Hf in Hf(MeCp)2Me(OMe), bonded to O and 11 C, and to O of the surface; its sort is unchecked against measurements", "r²SCAN": 15.89, "RPBE": 15.76, "PBEsol": 15.62}, {"member": "Hf(NMe2)4", "note": "4f7/2 of Hf in Hf(NMe2)4, bonded to 4 N, and to O of the surface; its sort is unchecked against measurements", "r²SCAN": 15.3, "RPBE": 15.19, "PBEsol": 15.02}, {"member": "HfCp(NMe2)3", "note": "4f7/2 of Hf in HfCp(NMe2)3, bonded to 3 N and 5 C, and to O of the surface; its sort is unchecked against measurements", "r²SCAN": 15.74, "RPBE": 15.58, "PBEsol": 15.42}, {"member": "Hf(NEtMe)4", "note": "4f7/2 of Hf in Hf(NEtMe)4, bonded to 4 N, and to O of the surface; its own record has a doubt; its sort is unchecked against measurements", "r²SCAN": 15.67, "RPBE": 15.53, "PBEsol": 15.35}, {"member": "Hf(OtBu)4", "note": "4f7/2 of Hf in Hf(OtBu)4, bonded to 4 O, and to O of the surface; its own record has a doubt; its sort is unchecked against measurements", "r²SCAN": 15.79, "RPBE": 15.64, "PBEsol": 15.49}, {"member": "Hf(NEt2)4", "note": "4f7/2 of Hf in Hf(NEt2)4, bonded to 4 N, and to O of the surface; its sort is unchecked against measurements", "r²SCAN": 15.24, "RPBE": 15.15, "PBEsol": 14.98}], "agreement": {"margin": 0.1, "all methods": {"on_each_member's_sign": {"agree": 13, "disagree": 0}, "on_each_pair's_order": {"agree": 65, "disagree": 0, "too_close_to_tell": 13}}, "RPBE against r²SCAN": {"on_each_member's_sign": {"agree": 13, "disagree": 0}, "on_each_pair's_order": {"agree": 66, "disagree": 0, "too_close_to_tell": 12}, "mean_difference": -0.155, "mean_absolute_difference_as_percent_of_the_mean_size": 1.0, "mean_absolute_difference_in_changes_between_members_as_percent_of_their_mean_size": 9.3}, "PBEsol against r²SCAN": {"on_each_member's_sign": {"agree": 13, "disagree": 0}, "on_each_pair's_order": {"agree": 66, "disagree": 0, "too_close_to_tell": 12}, "mean_difference": -0.297, "mean_absolute_difference_as_percent_of_the_mean_size": 1.9, "mean_absolute_difference_in_changes_between_members_as_percent_of_their_mean_size": 7.6}}}, {"quantity": "shift of the named atom's line from the free molecule's, in eV", "methods_and_checks": ["Plane-wave PAW DFT in VASP 6.6.1, as the difference of total energies with and without a core hole, corrected on a surface for the hole's periodic images. Each functional takes the same structure, which r²SCAN+rVV10 in our DFT code relaxed, mostly from a learned potential's proposal. Each element's binding energies are tied to one measured line, so the functionals' agreement on their size shows little, and it's their changes between members that test them. The runs have a frozen core, and on our test molecules r²SCAN's 2p shifts of Al, Si, P and S were on average 6 to 7% larger than all-electron PySCF's, by up to 0.6 eV, and some metals' were off by as large a share or more. A small shift whose initial- and final-state parts nearly cancel can be off by a larger one. A member with unlike atoms of an element gives the sort that its note names. Unless the quantity names an element, that atom can be of another element from one member to the next, as the one that binds comes first. Outside metals each face has its own zero, its vacuum level, so a change of binding energy between faces includes that of their potentials, and spectra wouldn't show it as it stands. Members can differ in their site and coverage, and their own records have the known errors."], "members": [{"member": "HfF4", "note": "4f7/2 of Hf in HfF4, bonded to 4 F, and to O of the surface; counted from free HfF4's Hf bonded to 4 F; its sort is unchecked against measurements", "r²SCAN": -3.49, "RPBE": -3.46, "PBEsol": -3.38}, {"member": "HfCl4", "note": "4f7/2 of Hf in HfCl4, bonded to 4 Cl, and to O of the surface; counted from free HfCl4's Hf bonded to 4 Cl; its sort is unchecked against measurements", "r²SCAN": -2.81, "RPBE": -2.85, "PBEsol": -2.67}, {"member": "HfBr4", "note": "4f7/2 of Hf in HfBr4, bonded to 4 Br, and to O and 2 Ru of the surface; counted from free HfBr4's Hf bonded to 4 Br; its own record has a doubt; its sort is unchecked against measurements", "r²SCAN": -2.86, "RPBE": -2.84, "PBEsol": -2.67}, {"member": "HfI4", "note": "4f7/2 of Hf in HfI4, bonded to 4 I, and to O and 2 Ru of the surface; counted from free HfI4's Hf bonded to 4 I; its own record has a doubt; its sort is unchecked against measurements", "r²SCAN": -2.49, "RPBE": -2.48, "PBEsol": -2.31}, {"member": "Hf(OMe)4", "note": "4f7/2 of Hf in Hf(OMe)4, bonded to 4 O, and to O and Ru of the surface; counted from free Hf(OMe)4's Hf bonded to 4 O; its sort is unchecked against measurements", "r²SCAN": -0.82, "RPBE": -0.85, "PBEsol": -0.68}, {"member": "HfCp2Cl2", "note": "4f7/2 of Hf in HfCp2Cl2, bonded to 10 C and 2 Cl, and to O of the surface; counted from free HfCp2Cl2's Hf bonded to 2 Cl and 10 C; its sort is unchecked against measurements", "r²SCAN": -0.48, "RPBE": -0.59, "PBEsol": -0.46}, {"member": "HfCp2Me2", "note": "4f7/2 of Hf in HfCp2Me2, bonded to H and 12 C; counted from free HfCp2Me2's Hf bonded to 12 C; its sort is unchecked against measurements", "r²SCAN": 0.21, "RPBE": 0.05, "PBEsol": 0.17}, {"member": "Hf(MeCp)2Me(OMe)", "note": "4f7/2 of Hf in Hf(MeCp)2Me(OMe), bonded to O and 11 C, and to O of the surface; counted from free Hf(MeCp)2Me(OMe)'s Hf bonded to O and 11 C; its sort is unchecked against measurements", "r²SCAN": 0.27, "RPBE": 0.17, "PBEsol": 0.3}, {"member": "Hf(NMe2)4", "note": "4f7/2 of Hf in Hf(NMe2)4, bonded to 4 N, and to O of the surface; counted from free Hf(NMe2)4's Hf bonded to 4 N; its sort is unchecked against measurements", "r²SCAN": 0.32, "RPBE": 0.21, "PBEsol": 0.41}, {"member": "HfCp(NMe2)3", "note": "4f7/2 of Hf in HfCp(NMe2)3, bonded to 3 N and 5 C, and to O of the surface; counted from free HfCp(NMe2)3's Hf bonded to 3 N and 5 C; its sort is unchecked against measurements", "r²SCAN": 0.5, "RPBE": 0.36, "PBEsol": 0.55}, {"member": "Hf(NEtMe)4", "note": "4f7/2 of Hf in Hf(NEtMe)4, bonded to 4 N, and to O of the surface; counted from free Hf(NEtMe)4's Hf bonded to 4 N; its own record has a doubt; its sort is unchecked against measurements", "r²SCAN": 0.75, "RPBE": 0.62, "PBEsol": 0.8}, {"member": "Hf(OtBu)4", "note": "4f7/2 of Hf in Hf(OtBu)4, bonded to 4 O, and to O of the surface; counted from free Hf(OtBu)4's Hf bonded to 4 O; its own record has a doubt; its sort is unchecked against measurements", "r²SCAN": -0.08, "RPBE": -0.12, "PBEsol": 0.02}, {"member": "Hf(NEt2)4", "note": "4f7/2 of Hf in Hf(NEt2)4, bonded to 4 N, and to O of the surface; counted from free Hf(NEt2)4's Hf bonded to 4 N; its sort is unchecked against measurements", "r²SCAN": 0.4, "RPBE": 0.33, "PBEsol": 0.5}], "agreement": {"margin": 0.1, "all methods": {"on_each_member's_sign": {"agree": 11, "disagree": 0, "too_close_to_tell": 2}, "on_each_pair's_order": {"agree": 73, "disagree": 0, "too_close_to_tell": 5}}, "RPBE against r²SCAN": {"on_each_member's_sign": {"agree": 11, "disagree": 0, "too_close_to_tell": 2}, "on_each_pair's_order": {"agree": 73, "disagree": 0, "too_close_to_tell": 5}, "mean_difference": -0.0669, "mean_absolute_difference_as_percent_of_the_mean_size": 6.4, "mean_absolute_difference_in_changes_between_members_as_percent_of_their_mean_size": 4.4}, "PBEsol against r²SCAN": {"on_each_member's_sign": {"agree": 12, "disagree": 0, "too_close_to_tell": 1}, "on_each_pair's_order": {"agree": 73, "disagree": 0, "too_close_to_tell": 5}, "mean_difference": 0.0892, "mean_absolute_difference_as_percent_of_the_mean_size": 8.0, "mean_absolute_difference_in_changes_between_members_as_percent_of_their_mean_size": 4.5}}}, {"quantity": "shift from the substrate's own line, of a surface atom that the species has changed, in eV", "methods_and_checks": ["Plane-wave PAW DFT in VASP 6.6.1, as the difference of total energies with and without a core hole, corrected on a surface for the hole's periodic images. Each functional takes the same structure, which r²SCAN+rVV10 in our DFT code relaxed, mostly from a learned potential's proposal. Each element's binding energies are tied to one measured line, so the functionals' agreement on their size shows little, and it's their changes between members that test them. The runs have a frozen core, and on our test molecules r²SCAN's 2p shifts of Al, Si, P and S were on average 6 to 7% larger than all-electron PySCF's, by up to 0.6 eV, and some metals' were off by as large a share or more. A small shift whose initial- and final-state parts nearly cancel can be off by a larger one. A member with unlike atoms of an element gives the sort that its note names. Unless the quantity names an element, that atom can be of another element from one member to the next, as the one that binds comes first. Outside metals each face has its own zero, its vacuum level, so a change of binding energy between faces includes that of their potentials, and spectra wouldn't show it as it stands. Members can differ in their site and coverage, and their own records have the known errors."], "members": [{"member": "HfF4", "note": "3d5/2 of surface Ru bonded to 9 Ru, and to F of the species; its sort is unchecked against measurements", "r²SCAN": -0.35, "RPBE": -0.33, "PBEsol": -0.3}, {"member": "HfCl4", "note": "3d5/2 of surface Ru bonded to 9 Ru, and to Cl of the species; its sort is unchecked against measurements", "r²SCAN": -0.31, "RPBE": -0.28, "PBEsol": -0.25}, {"member": "HfBr4", "note": "3d5/2 of surface Ru bonded to 9 Ru, and to Br and Hf of the species; its own record has a doubt; its sort is unchecked against measurements", "r²SCAN": -0.22, "RPBE": -0.21, "PBEsol": -0.19}, {"member": "HfI4", "note": "3d5/2 of surface Ru bonded to 9 Ru, and to I of the species; its own record has a doubt; its sort is unchecked against measurements", "r²SCAN": -0.43, "RPBE": -0.4, "PBEsol": -0.37}, {"member": "Hf(OMe)4", "note": "3d5/2 of surface Ru bonded to 9 Ru, and to O of the species; its sort is unchecked against measurements", "r²SCAN": -0.23, "RPBE": -0.21, "PBEsol": -0.18}, {"member": "HfCp2Cl2", "note": "3d5/2 of surface Ru bonded to 9 Ru, and to Cl of the species; its sort is unchecked against measurements", "r²SCAN": -0.33, "RPBE": -0.3, "PBEsol": -0.28}, {"member": "HfCp2Me2", "note": "3d5/2 of surface Ru bonded to 9 Ru, and to C of the species; its sort is unchecked against measurements", "r²SCAN": -0.32, "RPBE": -0.29, "PBEsol": -0.28}, {"member": "Hf(MeCp)2Me(OMe)", "note": "3d5/2 of surface Ru bonded to O and 9 Ru, and to O of the species; its sort is unchecked against measurements", "r²SCAN": 0.21, "RPBE": 0.19, "PBEsol": 0.22}, {"member": "Hf(NMe2)4", "note": "3d5/2 of surface Ru bonded to 9 Ru, and to N of the species; its sort is unchecked against measurements", "r²SCAN": -0.33, "RPBE": -0.3, "PBEsol": -0.27}, {"member": "HfCp(NMe2)3", "note": "3d5/2 of surface Ru bonded to O and 9 Ru, and to N of the species; its sort is unchecked against measurements", "r²SCAN": 0.14, "RPBE": 0.13, "PBEsol": 0.15}, {"member": "Hf(NEtMe)4", "note": "3d5/2 of surface Ru bonded to O and 9 Ru, and to N of the species; its own record has a doubt; its sort is unchecked against measurements", "r²SCAN": 0.14, "RPBE": 0.12, "PBEsol": 0.14}, {"member": "Hf(OtBu)4", "note": "3d5/2 of surface Ru bonded to 9 Ru, and to O of the species; its own record has a doubt; its sort is unchecked against measurements", "r²SCAN": -0.36, "RPBE": -0.34, "PBEsol": -0.3}, {"member": "Hf(NEt2)4", "note": "3d5/2 of surface Ru bonded to H and 9 Ru; its sort is unchecked against measurements", "r²SCAN": -0.42, "RPBE": -0.4, "PBEsol": -0.37}], "agreement": {"margin": 0.1, "all methods": {"on_each_member's_sign": {"agree": 13, "disagree": 0}, "on_each_pair's_order": {"agree": 40, "disagree": 0, "too_close_to_tell": 38}}, "RPBE against r²SCAN": {"on_each_member's_sign": {"agree": 13, "disagree": 0}, "on_each_pair's_order": {"agree": 41, "disagree": 0, "too_close_to_tell": 37}, "mean_difference": 0.0146, "mean_absolute_difference_as_percent_of_the_mean_size": 7.7, "mean_absolute_difference_in_changes_between_members_as_percent_of_their_mean_size": 8.5}, "PBEsol against r²SCAN": {"on_each_member's_sign": {"agree": 13, "disagree": 0}, "on_each_pair's_order": {"agree": 40, "disagree": 0, "too_close_to_tell": 38}, "mean_difference": 0.0408, "mean_absolute_difference_as_percent_of_the_mean_size": 14.0, "mean_absolute_difference_in_changes_between_members_as_percent_of_their_mean_size": 9.9}}}, {"quantity": "Cl 2p3/2 binding energy from the Fermi level, in eV", "methods_and_checks": ["Plane-wave PAW DFT in VASP 6.6.1, as the difference of total energies with and without a core hole, corrected on a surface for the hole's periodic images. Each functional takes the same structure, which r²SCAN+rVV10 in our DFT code relaxed, mostly from a learned potential's proposal. Each element's binding energies are tied to one measured line, so the functionals' agreement on their size shows little, and it's their changes between members that test them. The runs have a frozen core, and on our test molecules r²SCAN's 2p shifts of Al, Si, P and S were on average 6 to 7% larger than all-electron PySCF's, by up to 0.6 eV, and some metals' were off by as large a share or more. A small shift whose initial- and final-state parts nearly cancel can be off by a larger one. A member with unlike atoms of an element gives the sort that its note names. Unless the quantity names an element, that atom can be of another element from one member to the next, as the one that binds comes first. Outside metals each face has its own zero, its vacuum level, so a change of binding energy between faces includes that of their potentials, and spectra wouldn't show it as it stands. Members can differ in their site and coverage, and their own records have the known errors."], "members": [{"member": "HfCl4", "note": "2p3/2 of Cl in HfCl4, bonded to Hf, and to Ru of the surface; its sort is unchecked against measurements", "r²SCAN": 198.58, "RPBE": 198.63, "PBEsol": 198.64}, {"member": "HfCp2Cl2", "note": "2p3/2 of Cl in HfCp2Cl2, bonded to Hf, and to Ru of the surface; its sort is unchecked against measurements", "r²SCAN": 198.37, "RPBE": 198.43, "PBEsol": 198.45}], "agreement": {"margin": 0.1, "all methods": {"on_each_member's_sign": {"agree": 2, "disagree": 0}, "on_each_pair's_order": {"agree": 1, "disagree": 0}}, "RPBE against r²SCAN": {"on_each_member's_sign": {"agree": 2, "disagree": 0}, "on_each_pair's_order": {"agree": 1, "disagree": 0}, "mean_difference": 0.055, "mean_absolute_difference_as_percent_of_the_mean_size": 0.0, "mean_absolute_difference_in_changes_between_members_as_percent_of_their_mean_size": 4.8}, "PBEsol against r²SCAN": {"on_each_member's_sign": {"agree": 2, "disagree": 0}, "on_each_pair's_order": {"agree": 1, "disagree": 0}, "mean_difference": 0.07, "mean_absolute_difference_as_percent_of_the_mean_size": 0.0, "mean_absolute_difference_in_changes_between_members_as_percent_of_their_mean_size": 9.5}}}, {"quantity": "O 1s binding energy from the Fermi level, in eV", "methods_and_checks": ["Plane-wave PAW DFT in VASP 6.6.1, as the difference of total energies with and without a core hole, corrected on a surface for the hole's periodic images. Each functional takes the same structure, which r²SCAN+rVV10 in our DFT code relaxed, mostly from a learned potential's proposal. Each element's binding energies are tied to one measured line, so the functionals' agreement on their size shows little, and it's their changes between members that test them. The runs have a frozen core, and on our test molecules r²SCAN's 2p shifts of Al, Si, P and S were on average 6 to 7% larger than all-electron PySCF's, by up to 0.6 eV, and some metals' were off by as large a share or more. A small shift whose initial- and final-state parts nearly cancel can be off by a larger one. A member with unlike atoms of an element gives the sort that its note names. Unless the quantity names an element, that atom can be of another element from one member to the next, as the one that binds comes first. Outside metals each face has its own zero, its vacuum level, so a change of binding energy between faces includes that of their potentials, and spectra wouldn't show it as it stands. Members can differ in their site and coverage, and their own records have the known errors."], "members": [{"member": "Hf(OMe)4", "note": "1s of O in Hf(OMe)4, bonded to C and Hf, and to Ru of the surface; its sort is unchecked against measurements", "r²SCAN": 530.86, "RPBE": 530.9, "PBEsol": 531.04}, {"member": "Hf(MeCp)2Me(OMe)", "note": "1s of O in Hf(MeCp)2Me(OMe), bonded to C and Hf, and to Ru of the surface; its sort is unchecked against measurements", "r²SCAN": 530.66, "RPBE": 530.68, "PBEsol": 530.85}, {"member": "Hf(OtBu)4", "note": "1s of O in Hf(OtBu)4, bonded to C and Hf, and to Ru of the surface; its own record has a doubt; its sort is unchecked against measurements", "r²SCAN": 530.28, "RPBE": 530.29, "PBEsol": 530.45}], "agreement": {"margin": 0.1, "all methods": {"on_each_member's_sign": {"agree": 3, "disagree": 0}, "on_each_pair's_order": {"agree": 3, "disagree": 0}}, "RPBE against r²SCAN": {"on_each_member's_sign": {"agree": 3, "disagree": 0}, "on_each_pair's_order": {"agree": 3, "disagree": 0}, "mean_difference": 0.0233, "mean_absolute_difference_as_percent_of_the_mean_size": 0.0, "mean_absolute_difference_in_changes_between_members_as_percent_of_their_mean_size": 5.2}, "PBEsol against r²SCAN": {"on_each_member's_sign": {"agree": 3, "disagree": 0}, "on_each_pair's_order": {"agree": 3, "disagree": 0}, "mean_difference": 0.18, "mean_absolute_difference_as_percent_of_the_mean_size": 0.0, "mean_absolute_difference_in_changes_between_members_as_percent_of_their_mean_size": 3.4}}}, {"quantity": "C 1s binding energy from the Fermi level, in eV", "methods_and_checks": ["Plane-wave PAW DFT in VASP 6.6.1, as the difference of total energies with and without a core hole, corrected on a surface for the hole's periodic images. Each functional takes the same structure, which r²SCAN+rVV10 in our DFT code relaxed, mostly from a learned potential's proposal. Each element's binding energies are tied to one measured line, so the functionals' agreement on their size shows little, and it's their changes between members that test them. The runs have a frozen core, and on our test molecules r²SCAN's 2p shifts of Al, Si, P and S were on average 6 to 7% larger than all-electron PySCF's, by up to 0.6 eV, and some metals' were off by as large a share or more. A small shift whose initial- and final-state parts nearly cancel can be off by a larger one. A member with unlike atoms of an element gives the sort that its note names. Unless the quantity names an element, that atom can be of another element from one member to the next, as the one that binds comes first. Outside metals each face has its own zero, its vacuum level, so a change of binding energy between faces includes that of their potentials, and spectra wouldn't show it as it stands. Members can differ in their site and coverage, and their own records have the known errors."], "members": [{"member": "Hf(OMe)4", "note": "1s of C in Hf(OMe)4, bonded to 3 H and O; its sort is unchecked against measurements", "r²SCAN": 285.84, "RPBE": 285.86, "PBEsol": 285.75}, {"member": "HfCp2Cl2", "note": "1s of C in HfCp2Cl2, bonded to H, 2 C and Hf; its sort is unchecked against measurements", "r²SCAN": 284.4, "RPBE": 284.38, "PBEsol": 284.38}, {"member": "HfCp2Me2", "note": "1s of C in HfCp2Me2, bonded to 3 H and Hf, and to Ru of the surface; its sort is unchecked against measurements", "r²SCAN": 283.95, "RPBE": 284.04, "PBEsol": 284.04}, {"member": "Hf(MeCp)2Me(OMe)", "note": "1s of C in Hf(MeCp)2Me(OMe), bonded to 3 H and Hf; its sort is unchecked against measurements", "r²SCAN": 282.57, "RPBE": 282.63, "PBEsol": 282.67}, {"member": "Hf(NMe2)4", "note": "1s of C in Hf(NMe2)4, bonded to 3 H and N; its sort is unchecked against measurements", "r²SCAN": 284.98, "RPBE": 285.0, "PBEsol": 284.91}, {"member": "HfCp(NMe2)3", "note": "1s of C in HfCp(NMe2)3, bonded to 3 H and N; the mean of 4 at 285.25 and 2 at 285.03 in r²SCAN; its sort is unchecked against measurements", "r²SCAN": 285.17, "RPBE": 285.18, "PBEsol": 285.14}, {"member": "Hf(NEtMe)4", "note": "1s of C in Hf(NEtMe)4, bonded to 2 H, N and C; the mean of 3 at 286.10 and 1 at 285.42 in r²SCAN; its own record has a doubt; its sort is unchecked against measurements. With a hole in every cell the work function is under 2 eV, so the species probably draws too many electrons.", "r²SCAN": 285.93, "RPBE": 285.94, "PBEsol": 285.9}, {"member": "Hf(OtBu)4", "note": "1s of C in Hf(OtBu)4, bonded to O and 3 C; its own record has a doubt; its sort is unchecked against measurements", "r²SCAN": 286.19, "RPBE": 286.2, "PBEsol": 286.23}, {"member": "Hf(NEt2)4", "note": "1s of C in Hf(NEt2)4, bonded to 2 H, N and C; the mean of 5 at 285.42 and 3 at 285.14 in r²SCAN; its own record has a doubt; its sort is unchecked against measurements", "r²SCAN": 285.31, "RPBE": 285.35, "PBEsol": 285.35}], "agreement": {"margin": 0.1, "all methods": {"on_each_member's_sign": {"agree": 9, "disagree": 0}, "on_each_pair's_order": {"agree": 35, "disagree": 0, "too_close_to_tell": 1}}, "RPBE against r²SCAN": {"on_each_member's_sign": {"agree": 9, "disagree": 0}, "on_each_pair's_order": {"agree": 35, "disagree": 0, "too_close_to_tell": 1}, "mean_difference": 0.0267, "mean_absolute_difference_as_percent_of_the_mean_size": 0.0, "mean_absolute_difference_in_changes_between_members_as_percent_of_their_mean_size": 2.8}, "PBEsol against r²SCAN": {"on_each_member's_sign": {"agree": 9, "disagree": 0}, "on_each_pair's_order": {"agree": 35, "disagree": 0, "too_close_to_tell": 1}, "mean_difference": 0.00333, "mean_absolute_difference_as_percent_of_the_mean_size": 0.0, "mean_absolute_difference_in_changes_between_members_as_percent_of_their_mean_size": 6.1}}}, {"quantity": "N 1s binding energy from the Fermi level, in eV", "methods_and_checks": ["Plane-wave PAW DFT in VASP 6.6.1, as the difference of total energies with and without a core hole, corrected on a surface for the hole's periodic images. Each functional takes the same structure, which r²SCAN+rVV10 in our DFT code relaxed, mostly from a learned potential's proposal. Each element's binding energies are tied to one measured line, so the functionals' agreement on their size shows little, and it's their changes between members that test them. The runs have a frozen core, and on our test molecules r²SCAN's 2p shifts of Al, Si, P and S were on average 6 to 7% larger than all-electron PySCF's, by up to 0.6 eV, and some metals' were off by as large a share or more. A small shift whose initial- and final-state parts nearly cancel can be off by a larger one. A member with unlike atoms of an element gives the sort that its note names. Unless the quantity names an element, that atom can be of another element from one member to the next, as the one that binds comes first. Outside metals each face has its own zero, its vacuum level, so a change of binding energy between faces includes that of their potentials, and spectra wouldn't show it as it stands. Members can differ in their site and coverage, and their own records have the known errors."], "members": [{"member": "Hf(NMe2)4", "note": "1s of N in Hf(NMe2)4, bonded to 2 C and Hf, and to Ru of the surface; its sort is unchecked against measurements", "r²SCAN": 397.57, "RPBE": 397.66, "PBEsol": 397.81}, {"member": "HfCp(NMe2)3", "note": "1s of N in HfCp(NMe2)3, bonded to 2 C and Hf, and to Ru of the surface; its sort is unchecked against measurements", "r²SCAN": 398.02, "RPBE": 398.06, "PBEsol": 398.22}, {"member": "Hf(NEtMe)4", "note": "1s of N in Hf(NEtMe)4, bonded to 2 C and Hf, and to Ru of the surface; its own record has a doubt; its sort is unchecked against measurements", "r²SCAN": 397.92, "RPBE": 397.98, "PBEsol": 398.12}, {"member": "Hf(NEt2)4", "note": "1s of N in Hf(NEt2)4, bonded to 2 C and Hf; the mean of 1 at 397.05 and 3 at 397.22 in r²SCAN; its own record has a doubt; its sort is unchecked against measurements", "r²SCAN": 397.18, "RPBE": 397.25, "PBEsol": 397.4}], "agreement": {"margin": 0.1, "all methods": {"on_each_member's_sign": {"agree": 4, "disagree": 0}, "on_each_pair's_order": {"agree": 5, "disagree": 0, "too_close_to_tell": 1}}, "RPBE against r²SCAN": {"on_each_member's_sign": {"agree": 4, "disagree": 0}, "on_each_pair's_order": {"agree": 5, "disagree": 0, "too_close_to_tell": 1}, "mean_difference": 0.065, "mean_absolute_difference_as_percent_of_the_mean_size": 0.0, "mean_absolute_difference_in_changes_between_members_as_percent_of_their_mean_size": 5.6}, "PBEsol against r²SCAN": {"on_each_member's_sign": {"agree": 4, "disagree": 0}, "on_each_pair's_order": {"agree": 5, "disagree": 0, "too_close_to_tell": 1}, "mean_difference": 0.215, "mean_absolute_difference_as_percent_of_the_mean_size": 0.1, "mean_absolute_difference_in_changes_between_members_as_percent_of_their_mean_size": 4.9}}}]}